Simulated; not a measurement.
{"formula": "TiTaVO6", "space_group": "P4_2nm", "property": "band gap", "method": {"name": "HSE06, without phonons or spin–orbit coupling, but for the values that name the coupling", "program": "dft", "known_error": "In our tests on seven magnetic oxides of Ti or V, HSE06's gap was 0.9 to 2.2 eV wider than the measured one."}, "notes": ["Whether the gap is direct is judged in the zone of the magnetic cell, which is twice as large as the crystal's primitive cell and folds its bands.", "Excitations within a partly filled d shell can absorb light far below this gap.", "That is with the moments along c, and is only an estimate, since a magnet's band edges may be other states in the two methods.", "The remaining notes are on the crystal's structure and ground state.", "r²SCAN+U can choose the wrong magnetic order, or give one to a crystal that really has none."], "values": {"band_gap_eV": 2.68, "gap_type": "indirect, but nearly direct", "least_direct_gap_eV": 2.71, "band_gap_with_spin_orbit_eV": 2.67, "sizes_of_the_largest_moments_within_atomic_spheres_μB": {"V": 1.54}}, "structure": {"cell": {"a": 4.651, "c": 9.048}, "sites": [["Ti", "2a", 0, 0, 0], ["Ta", "2a", 0, 0, 0.3377], ["V", "2a", 0, 0, 0.6693], ["O", "4c", 0.1946, 0.1946, 0.1686], ["O", "4c", 0.1976, 0.1976, 0.84], ["O", "4c", 0.2012, 0.2012, 0.4989]], "relaxed_in": "r²SCAN+U (U = 1.4 eV on Ti and 1 eV on V)", "starting_structure": "a calculated one from the Alexandria database"}, "ground_state": {"method": "r²SCAN+U", "program": "dft", "energy_above_hull_meV_per_atom": 4, "band_gap_eV": 1.34, "band_gap_with_spin_orbit_eV": 1.34, "magnetic_order": "antiferromagnetic"}, "notes_on_the_results": {"notes": ["The gap with spin–orbit coupling is HSE06's, less the 0.01 eV that the coupling takes from the gap in r²SCAN+U on this structure."]}, "run_times": {"this_property": ["HSE06 single point with band energies (36 atoms, 45 k-points, bands at 8 k-points, spin-polarised): 3.1 min on 32 vCPUs (AMD EPYC)."]}}